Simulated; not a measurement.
{"formula": "Sc2NiRhIn4", "space_group": "Amm2", "property": "optical response and colour of a metal", "method": {"name": "r²SCAN", "program": "dft", "known_error": "In our tests on 21 metals, its reflectance near 633 nm missed the measured one by 4 percentage points in the median, but by 19 to 28 in copper, TiN and AuAl₂, and in an earlier test by 38 in VN."}, "notes": ["The spectrum is that of independent particles, without local fields or spin–orbit coupling. The free electrons' damping isn't calculated, but taken as 0.1 eV. The transitions between bands are smeared by 0.1 eV, and their lifetimes, which would smooth peaks and dips, are left out.", "A reflectance is a flat surface's at normal incidence, and the colour is that of its mirror reflection in daylight. They and ε are means over polarisations. The film is free-standing and has that mean ε, and the sunlight is AM1.5G. The sphere is far smaller than the wavelength, and a value for a range is a mean over photon energy.", "The lowest plasmon is taken as the first energy at which ε₁ rises through zero with an ε₂ under 2, or under 5 if that zero is sharp. The strongest peak of energy loss can lie far higher. Over 8 eV ε₁ often grazes zero, so the plasmon can be many eV wide, and another zero could have counted. Its energy hasn't been tested against measurement."], "structure": {"cell": {"a": 7.466, "b": 4.217, "c": 9.957}, "sites": [["Sc", "2a", 0, 0, 0], ["Sc", "2b", 0.5, 0, 0.1379], ["Ni", "2a", 0, 0, 0.2806], ["Rh", "2b", 0.5, 0, 0.855], ["In", "4c", 0.1956, 0, 0.7092], ["In", "4c", 0.2916, 0, 0.4272]], "relaxed_in": "r²SCAN", "starting_structure": "a calculated one from the Open Quantum Materials Database"}, "values": {"unscreened_plasma_energy_of_free_electrons_eV": 3.85, "least_unscreened_plasma_energy_over_polarisations_eV": 3.33, "polarisation_of_plasmon_and_onset": "along b", "lowest_plasmon_eV": 12.62, "interband_onset_eV": null, "reflectance_percent": {"450 nm": 50, "550 nm": 49, "633 nm": 51, "650 nm": 52}, "permittivity_at_633_nm": {"ε1": 0.54, "ε2": 17}, "interband_ε2": {"0.5 eV": 54, "0.75 eV": 38, "1 eV": 30, "1.25 eV": 26, "1.5 eV": 22, "2 eV": 17, "3 eV": 13, "5 eV": 8.2}, "colour_CIELAB": {"L*": 76, "a*": 0, "b*": 0, "C*": 1}, "sunlight_absorbed_by_an_opaque_piece_percent": 44, "daylight_through_a_10_nm_film_percent": 26, "width_of_hyperbolic_range_eV": 0.0, "absorption_of_a_small_sphere_in_water_um2_per_um3": {"400 to 700 nm": 16, "700 to 1350 nm": 6.0}, "mean_interband_ε2_from_800_to_2500_nm": 32}, "ground_state": {"method": "r²SCAN", "program": "dft", "energy_above_hull_meV_per_atom": 39, "magnetic_order": "none"}, "notes_on_the_results": {"notes": ["The free electrons' plasma energy is 3.85 eV (3.3 along a, 4.3 along b and 3.8 along c). The plasmon is given for light polarised along b, where the crystal conducts best. That polarisation's ε₁ first rises through zero at 2.07 eV, but with an ε₂ of 13 that is too damped to count as a plasmon. The lowest zero that is sharp, or has little loss, is the plasmon at 12.62 eV.", "For light polarised along b, the ε₂ of the transitions between bands is already over 1 at 0.3 eV, the lowest energy that is looked at, so no onset is given. A clear window, in which it stays under 1 just above the plasmon, is looked for only where the plasmon lies under 5 eV.", "At 633 nm, by axis, ε is 3.3 + 18i along a, −1.4 + 13i along b and −0.34 + 20i along c. Depending on the polarisation, it reflects 49% along a, 49% along b and 54% along c, a contrast of 5 points.", "The absorption of a small sphere of it in water has no strong, clear peak between 0.5 and 5 eV, but rises to 65 μm² per μm³ by 5 eV. The sphere's plasmon needs ε₁ near −3.5 and a small ε₂.", "From 2.09 eV to 3.79 eV, ε₁ is negative for one polarisation and positive for another, and that is the widest of several such stretches. But to count as hyperbolic it has to be larger in size than ε₂ in both, and no such range is 0.05 eV wide. Within that stretch it comes nearest at 2.96 eV, where ε is −6.4 + 18i along a, 2.8 + 12i along b and 0.42 + 11i along c."]}, "run_times": {"this_property": ["r²SCAN single point with independent-particle optics (8 atoms, 400 k-points, 200-point k-mesh for the optics, 122 bands, k·p interpolation between the k-points): 3.1 min on 4 vCPUs (Intel Xeon)."]}}